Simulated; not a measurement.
{"formula": "Li2CaRhF8", "space_group": "Cmmm", "property": "effective masses", "method": {"name": "r²SCAN without spin–orbit coupling or phonons, as the bare bands' conductivity masses, averaged over each edge's carriers at 300 K", "program": "The DFT code and BoltzTraP2 26.3.1"}, "notes": ["A carrier's mass is the harmonic mean over directions.", "The distance to the next band is the least at one k-point, among the states within 0.1 eV of the edge.", "The moments are held in their order, which a real crystal may have lost at 300 K. Another order, even of nearly the same energy, can halve or double a heavy mass.", "Values are capped at 50 mₑ. A heavier mass is only rough, and the interpolation's noise can make it far too light.", "The remaining notes are on the crystal's structure and ground state.", "r²SCAN can choose the wrong magnetic order, or give one to a crystal that really has none."], "caution": "Some of these results are doubtful; see the notes after them.", "structure": {"cell": {"a": 6.438, "b": 6.843, "c": 6.671}, "sites": [["Li", "4k", 0, 0, 0.2142], ["Ca", "2b", 0.5, 0, 0], ["Rh", "2c", 0.5, 0, 0.5], ["F", "4i", 0, 0.1837, 0], ["F", "4j", 0, 0.2246, 0.5], ["F", "8o", 0.2966, 0, 0.2854]], "relaxed_in": "r²SCAN", "starting_structure": "a calculated one from the Alexandria database"}, "values": {"electron_mass_mₑ": "over 50", "electron_masses_by_direction_mₑ": {"along b": "over 50", "along a": "over 50", "along c": "over 50"}, "electron_density_of_states_mass_mₑ": 28, "effective_density_of_conduction_states_at_300_K_per_cm3": 3.7e+21, "distance_to_the_next_conduction_band_of_its_spin_eV": 1.89, "hole_mass_mₑ": 24, "hole_masses_by_direction_mₑ": {"along b": 12, "along a": 30, "along c": "over 50"}, "hole_density_of_states_mass_mₑ": 13, "effective_density_of_valence_states_at_300_K_per_cm3": 1.2e+21, "distance_to_the_next_valence_band_of_its_spin_eV": 0.34}, "ground_state": {"method": "r²SCAN", "program": "dft", "energy_above_hull_meV_per_atom": 76, "magnetic_order": "antiferromagnetic", "kind_of_order_is_decided_in_this_method": false}, "notes_on_the_results": {"notes": ["Electrons: 68 mₑ along b, 330 along a and 2000 along c, with a harmonic mean of 160. Their density-of-states mass, with all bands and valleys, is 27.8 mₑ. At the edge's own wavevector, the next band of its spin lies 1.97 eV higher. Among the states within 0.1 eV of the edge, that vertical distance falls to about 1.89 eV.", "Holes: 11.6 mₑ along b, 30.3 along a and 280 along c, with a harmonic mean of 24.5. Their density-of-states mass, with all bands and valleys, is 13.0 mₑ. At the edge's own wavevector, the next band of its spin lies 0.42 eV lower. Among the states within 0.1 eV of the edge, that vertical distance falls to about 0.34 eV.", "The gap of these bands, 0.50 eV, is well under HSE06's, 2.33, so their edges may be other states than the real ones, or have other shapes.", "The magnetic cell is twice as large as the crystal's primitive cell. That folds the bands, so the next band can be the same one, brought from another wavevector.", "The remaining notes are on the crystal's structure and ground state.", "The magnetic order is undecided, since the lowest states are too close to rank with confidence.", "The gap depends on the order: in r²SCAN and on the same k-points, another state, with a net moment of 1.0 μB per formula unit, has a gap that is 0.12 eV narrower.", "Without a U, the gap in r²SCAN of a compound with moments on an open d shell can be several times too narrow.", "The ground state leaves out spin–orbit coupling, which is strong on Rh, and can change or remove the moments, and with them the order and any gap."], "on_the_method": {"known_error": "We have no test on magnets or on bands as narrow as its electrons' and holes', whose masses depend strongly on the functional, and whose real carriers often hop as small polarons."}}, "run_times": {"this_property": ["r²SCAN single point with band energies, 4 runs (24 atoms, 128 k-points, spin-polarised): from 13 s (bands at 40 k-points) to 38 s (bands at 320 k-points) on 16 vCPUs (AMD EPYC), summing to 99 s.", "BoltzTraP2, band interpolation and Boltzmann transport (24 atoms, 8 bands, 88 irreducible k-points): 5 s on 4 vCPUs (AMD EPYC).", "Together these used 27 vCPU-minutes."]}}